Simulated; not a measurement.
{"formula": "Mg6AgIn3", "space_group": "P2_1/m", "property": "Bader charges", "method": {"name": "r²SCAN, with Bader's analysis of the density", "program": "our DFT code", "known_error": "In our tests on over 100 crystals, our DFT code's and VASP's mean charges of an element differed by 0.01 e in the median, and by about 0.3 e at most, in perchlorates, where our DFT code's match a calculation with all the electrons."}, "notes": ["Sites are numbered by element in the order of the structure's list, and are given only where an element's atoms differ by 0.05 e or more.", "A Bader charge is not an oxidation state: in a salt it's usually smaller, and in an alloy it also counts how the atoms share the space.", "Our own script averages the atoms' charges, and gives any maximum of the density on a bond between two like atoms of a non-metal or metalloid to those atoms.", "Electrons between the atoms, as in an electride, count as an atom's unless the density has a maximum there."], "values": {"mean_charges_e": {"Mg": 1.33, "Ag": -3.09, "In": -1.63}, "charges_of_unlike_sites_e": {"Mg1": 1.35, "Mg2": 1.13, "Mg3": 1.39, "Mg4": 1.37, "Mg5": 1.36, "Mg6": 1.39, "In1": -1.31, "In2": -1.22, "In3": -2.37}, "mean_basin_volumes_Å3": {"Mg": 8.9, "Ag": 46.2, "In": 39.0}}, "structure": {"cell": {"a": 9.77, "b": 4.432, "c": 10.003, "beta": 91.98}, "sites": [["Mg", "2e", 0.0519, 0.25, 0.3918], ["Mg", "2e", 0.1477, 0.25, 0.6983], ["Mg", "2e", 0.2237, 0.25, 0.9941], ["Mg", "2e", 0.4494, 0.25, 0.5986], ["Mg", "2e", 0.6574, 0.25, 0.1977], ["Mg", "2e", 0.8673, 0.25, 0.8193], ["Ag", "2e", 0.944, 0.25, 0.1141], ["In", "2e", 0.3494, 0.25, 0.2951], ["In", "2e", 0.5472, 0.25, 0.9002], ["In", "2e", 0.7565, 0.25, 0.499]], "relaxed_in": "r²SCAN", "starting_structure": "a calculated one from the Alexandria database"}, "ground_state": {"method": "r²SCAN", "program": "our DFT code", "energy_above_hull_meV_per_atom": 36, "magnetic_order": "none"}, "run_times": {"this_property": ["Our DFT code, r²SCAN single point with Bader charges (20 atoms, 216 k-points): 25 s on 16 vCPUs (AMD EPYC)."]}}